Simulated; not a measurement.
{"formula": "ScZrAl2", "space_group": "Amm2", "property": "Bader charges", "method": {"name": "r²SCAN, with Bader's analysis of the density", "program": "our DFT code", "known_error": "In our tests on over 100 crystals, our DFT code's and VASP's mean charges of an element differed by 0.01 e in the median, and by about 0.3 e at most, in perchlorates, where our DFT code's match a calculation with all the electrons."}, "notes": ["Sites are numbered by element in the order of the structure's list, and are given only where an element's atoms differ by 0.05 e or more.", "A Bader charge is not an oxidation state: in a salt it's usually smaller, and in an alloy it also counts how the atoms share the space.", "Our own script averages the atoms' charges, and gives any maximum of the density on a bond between two like atoms of a non-metal or metalloid to those atoms.", "Electrons between the atoms, as in an electride, count as an atom's unless the density has a maximum there."], "caution": "The crystal's structure or ground state is in some doubt; see the notes after the results.", "structure": {"cell": {"a": 4.332, "b": 3.32, "c": 11.007}, "sites": [["Sc", "2a", 0, 0, 0], ["Zr", "2b", 0.5, 0, 0.3223], ["Al", "2a", 0, 0, 0.7316], ["Al", "2b", 0.5, 0, 0.5916]], "relaxed_in": "r²SCAN", "starting_structure": "a calculated one from the Alexandria database"}, "values": {"mean_charges_e": {"Sc": 1.34, "Zr": 0.82, "Al": -1.08}, "charges_of_unlike_sites_e": {"Al1": -1.05, "Al2": -1.12}, "mean_basin_volumes_Å3": {"Sc": 12.8, "Zr": 19.4, "Al": 23.5}}, "ground_state": {"method": "r²SCAN", "program": "our DFT code", "energy_above_hull_meV_per_atom": 52, "magnetic_order": "antiferromagnetic", "kind_of_order_is_decided_in_this_method": false}, "notes_on_the_results": {"notes": ["The remaining notes are on the crystal's structure and ground state.", "Another structure of this formula, one from Alexandria in space group P4/mmm, lies 12 meV per atom below the crystal.", "The magnetic order is undecided, since the lowest states are too close to rank with confidence. DFT often gives a metal weak moments that the real one lacks, so this one's may not be real."]}, "run_times": {"this_property": ["Our DFT code, r²SCAN single point with Bader charges (8 atoms, 1,280 k-points, spin-polarised): 48 s on 16 vCPUs (AMD EPYC)."]}}